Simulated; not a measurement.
{"material": "amorphous Ga₀.₈Hf₀.₂O₁.₆ on GaN", "family": "amorphous insulators on GaN and silicon carbide", "design": {"channel": "GaN", "host": "Ga", "guest": "Hf", "share": 0.2, "nitrogen": 0}, "what": "band alignment of amorphous Ga₀.₈Hf₀.₂O₁.₆ on GaN(0001)", "method": "The line-up is the mean of 10 stacks in r²SCAN, and the insulator's edges are the median of 6 vibrating cells in dielectric-dependent PBE0. All were quenched with the learned potential PET-MAD. The channel's edges are HSE06's, with spin–orbit coupling. The code is our DFT code, but for the channel's lattice and spin–orbit shift and the permittivity, which are VASP's. The interfaces are abrupt, with no interlayer. A stack has a gap if r²SCAN gives it over 0.3 eV at its one k-point. The others are averaged in, and the barriers are unsound if they are the majority. The optical permittivity is from r²SCAN in VASP.", "check_against_measurements": {"summary": "Barriers for holes were compared with 18 photoemission values from three groups, mostly of simple oxides on GaN. A change of insulator within one group's values was 0.63 eV off, against 1.03 eV for predicting no change, but among the metal oxides alone it was hardly better than predicting no change. Barriers for electrons failed the same check (1.6 eV off, no better than no change), and oxynitrides, the interface's own dipole and the other properties are unchecked.", "properties": {"barrier for holes": {"bar": "missed, with an error in a change of 0.63 eV, where 0.5 was allowed and predicting no change gives 1.03", "least_change_taken_as_resolved": "0.65 eV"}}, "failed": {"barrier for electrons": "an error in a change of 1.63 eV, against a bar of 0.50 and 1.60 for predicting no change"}}, "known_limit": "Against 12 measured cases on GaN and SiC, ten of this method's conduction edges were within about 0.8 eV, as often high as low. MgO's was about 3 eV too low, and that of an oxide of Al and Ti 1.5 eV too high. So a change in the barrier for electrons between insulators was no better than predicting none.", "caveats": ["By our own rule, a cell is partly crystallised if its cations' strongest Bragg peak is over half a perfect crystal's. Glassy ones have 0.15 to 0.4 of it, and some lie between.", "The hybrid's gaps of these glasses can miss those of real films by about 2 eV either way. Silica's is 9.9 eV against a measured 8.9 (Afanas'ev and Stesmans, 2000), and MgO's barriers on GaN are 2.3 eV for holes and 0.1 for electrons, against a measured 1.2 and 2.8 (Supardan and colleagues, 2019)."], "against_photoemission": "This very pair wasn't compared. In the check's Ga₂O₃ on GaN, the insulator's conduction edge over the channel's valence edge is 0.38 eV below one group's measured value, and the barrier for holes is within 0.1 eV of one group's measured value. This design may miss by another amount.", "percent_of_stacks_with_a_gap": 100.0, "channel_gap_ev": 3.154, "values": {"electron_barrier_ev": 0.799, "hole_barrier_ev": 1.123, "insulator_gap_ev": 5.076, "density_g_cm3": 5.862, "optical_permittivity": 3.481}, "standard_errors_of_sampling": {"electron_barrier_ev": 0.089, "hole_barrier_ev": 0.079, "insulator_gap_ev": 0.097, "density_g_cm3": 0.096, "optical_permittivity": 0.054}, "partly_crystallised_but_counted_with_the_rest": {"stacks": "0 of 10", "cells_of_the_glass": "0 of 6"}, "definitions": "The barrier for holes is the channel's valence edge less the insulator's, and that for electrons is the insulator's conduction edge less the channel's. By our own rule, the glass's valence edge passes over one filled level for every 20 anions, which in oxides usually puts it 0.2 to 0.7 eV under the highest, and with nitrogen can put it further. Its conduction edge passes over up to as many empty levels that are spread over fewer than ten atoms.", "run_times": ["r²SCAN and HSE06 on the channel's crystal in our DFT code (4 atoms): 11 s on 16 vCPUs (Intel Xeon).", "melt, quench and vibrations of the glass with PET-MAD, 6 runs (117 atoms): 2,492 to 3,789 s each on 4 vCPUs (AMD EPYC).", "r²SCAN relaxation of the glass in our DFT code, 6 runs (117 atoms): 137 to 521 s each on 16 vCPUs (AMD EPYC, Intel Xeon).", "levels of the glass in our DFT code, once with HSE06 and twice with dielectric-dependent PBE0, 6 runs (117 atoms): 489 to 868 s each on 16 vCPUs (AMD EPYC).", "melt and quench of the insulator on the channel with PET-MAD, 10 runs (294 atoms): 1,114 to 2,622 s each on 16 vCPUs (AMD EPYC).", "r²SCAN relaxation of the stack in our DFT code, 10 runs (384 atoms): 369 to 1,720 s each on 16 vCPUs (AMD EPYC, Intel Xeon)."]}